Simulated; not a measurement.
{"formula": "Na2Ni2O5", "space_group": "P1", "property": "magnetic ground state among collinear orders", "method": {"name": "r²SCAN+U (U = 2.4 eV on Ni)", "program": "dft", "known_error": "On oxides and halides with a U in our tests, it told rightly whether a magnet has a net moment or is an antiferromagnet in 158 of 184, missed measured ordered moments by 0.3 μB on average, and gave an order to 10 of 11 that really have none. Its competing phases and elements may have used any of our builds. Put on one zero, their energies agreed within 0.13 meV per atom in nine of ten, but about one magnetic run in fifty ended in another state."}, "notes": ["In a compound of low-spin Fe, Co or Ni without moments, the gap in r²SCAN+U can be too wide as well as too narrow."], "values": {"magnetic_order": "none", "kind_of_order_is_decided_in_this_method": true, "net_moment_μB_per_formula_unit": 0.0}, "structure": {"cell": {"a": 4.914, "b": 6.394, "c": 6.955, "alpha": 110.87, "beta": 95.65, "gamma": 105.81}, "sites": [["Na", "1a", 0, 0, 0], ["Na", "1a", 0.101, 0.3888, 0.4088], ["Na", "1a", 0.336, 0.2837, 0.8078], ["Na", "1a", 0.6868, 0.5856, 0.6104], ["Ni", "1a", 0.133, 0.8875, 0.3982], ["Ni", "1a", 0.5369, 0.6947, 0.2029], ["Ni", "1a", 0.7313, 0.0888, 0.5996], ["Ni", "1a", 0.9373, 0.4915, 0.0031], ["O", "1a", 0.2332, 0.7953, 0.1306], ["O", "1a", 0.2384, 0.4097, 0.111], ["O", "1a", 0.4285, 0.1762, 0.4958], ["O", "1a", 0.4354, 0.7828, 0.4718], ["O", "1a", 0.6656, 0.6317, 0.9536], ["O", "1a", 0.6973, 0.1749, 0.8784], ["O", "1a", 0.8373, 0.5845, 0.2734], ["O", "1a", 0.836, 0.9967, 0.3273], ["O", "1a", 0.98, 0.4023, 0.722], ["O", "1a", 1.0007, 0.9453, 0.6458]], "relaxed_in": "r²SCAN+U (U = 2.4 eV on Ni)", "starting_structure": "a calculated one from the Alexandria database"}, "ground_state": {"method": "r²SCAN+U", "program": "dft", "energy_above_hull_meV_per_atom": 67}, "notes_on_the_results": {"notes": ["No moments survive from a start with parallel spins."]}}